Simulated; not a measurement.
{"formula": "GdAg2", "space_group": "I4/mmm", "property": "Mössbauer parameters", "of": {"nucleus": "155Gd"}, "method": {"name": "r²SCAN", "program": "dft", "known_error": "In our tests its isomer shifts missed 17 measured ones by 0.02 mm/s on average, of a range of 0.7."}, "notes": ["The parameters are for atoms at rest. Velocities are for the γ ray of 86.5 keV. The coupling is eQVzz, for the ground level's tabulated quadrupole moment Q of +1270 mb (Stone, IAEA, INDC(NDS)-0833, 2021).", "The isomer shift is against a source in SmPd₃, from the density at the nucleus by a straight line that is fitted to the measured shifts of 17 sites. Thirteen of those sites are in closely related silicides, and none is in an oxide. In our tests on three metals, Vzz was 0.4 to 1.6 times the measured one.", "Spin–orbit coupling is left out, which can move the gradients at and beside Gd. In our tests it moved some heavy elements' by next to nothing, and Bi's in Bi₂Se₃ by over half.", "The gradients are those of the magnetic state, whose order, uneven filling of the orbitals or slight distortion can give a site a gradient or an asymmetry that the structure's symmetry forbids.", "The remaining notes are on the crystal's structure and ground state.", "r²SCAN can choose the wrong magnetic order in a metal."], "caution": "Some of these results are doubtful; see the notes after them.", "structure": {"cell": {"a": 3.747, "c": 9.299}, "sites": [["Gd", "2a", 0, 0, 0], ["Ag", "4e", 0, 0, 0.328]], "relaxed_in": "r²SCAN", "starting_structure": "a measured one from the Crystallography Open Database"}, "values": {"sites": {"Gd": {"isomer_shift_mm_per_s": 0.25, "quadrupole_coupling_mm_per_s": 0.1, "Vzz_1e21_V_per_m2": 0.22, "asymmetry": 0.3, "Vzz_axis": "at right angles to c"}}}, "ground_state": {"method": "r²SCAN", "program": "dft", "energy_above_hull_meV_per_atom": 0, "magnetic_order": "antiferromagnetic"}, "notes_on_the_results": {"notes": ["At Gd, a coarser mesh of k-points changes the quadrupole coupling by 0.02 mm/s.", "No hyperfine field is given, since in our tests at Eu and Gd its contact part was 3 to 8 times the whole measured field."]}, "run_times": {"this_property": ["r²SCAN single point with electric field gradients, 2 runs (6 atoms, spin-polarised): 27 s (1,536 k-points) and 50 s (3,328 k-points) on 16 vCPUs (AMD EPYC)."]}}